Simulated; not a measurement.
{"formula": "WO3", "space_group": "P2_1/c", "property": "a dopant's or impurity's charge states, levels and formation energy", "of": {"defect": "Si on W's site"}, "series": ["Guests on W's site in WO3 (P2_1/c)", "Si on W's site in different crystals"], "results": {"r²SCAN": {"method": {"name": "r²SCAN supercell at one k-point, searched from several starting structures in PBEsol, corrected for its size, and set against HSE06's band edges, with the energies of the states that are stable or nearly so from a larger supercell of 160 atoms", "program": "VASP 6.6.1 for the supercells and the alignment of the band edges, and our DFT code for the host's permittivities, gap in HSE06 and competing phases, with our own scripts for the search, the relaxations and the size correction", "known_error": "As it's run here, against 16 measured levels of s and p elements on a site (12 in Si or Ge), this method was 0.09 eV off on average, or 7% of the gap (34% at worst), where guessing mid-gap is 31% off. That passed our mark. It gave no value for 2 more. The tests of the method as it's run here weren't blind: the calculation, and our rules for which values count, were refined after results on those cases had been seen, though nothing was fitted to them. Formation energies were checked only for 8 interstitial 3d metals in Si, and were 0.43 eV (16%) from measured ones on average, and mostly too low.", "formation_energies": "They are VASP's, all raised by 0.37 eV, which is our DFT code's difference from it on single points at a charge of −2, each with its own elements. That is because VASP's PAW files here are lighter. At a charge of +1 the shifted energy still lies about 0.14 eV above our DFT code's. The codes' difference can change with the guest's valence and bonds, so at another charge most of that shift may not apply."}, "values": {"host_band_gap_in_HSE06_eV": 3.1, "stable_charges": null, "transition_levels": [{"charges": "+1/0", "above_valence_band_eV": null, "below_conduction_band_eV": null}, {"charges": "0/-2", "above_valence_band_eV": null, "below_conduction_band_eV": null}], "formation_energy_with_fermi_level_at_valence_band_top_eV": {"+1": 2.92, "0": null, "-2": 6.95}, "formation_energy_with_fermi_level_in_mid_gap_eV": null, "growth_for_these_energies": {"favours_the_defect": "most", "chemical_potentials_from_elements_at_0_K_eV": {"Si": -6.86, "W": -5.96}, "in_equilibrium_with": ["O₂ gas at 1000 K and 1 bar", "solid SiO₂ from the Materials Project"]}, "unpaired_electrons": {"+1": 1, "0": 0, "-2": 0}}, "bader_charges": {"method": "Bader's partition of r²SCAN's density in our DFT code, on VASP's structures and spins, in units of e. They are usually much smaller than formal charges.", "by_the_cell's_charge": {"+1": {"guest": 3.36, "atom_that_it_replaces": 3.18, "nearest_neighbours": [{"element": "O", "count": 6, "mean_charge": -0.99, "in_the_perfect_crystal": -1.06}]}, "−2": {"guest": 3.34, "atom_that_it_replaces": 3.18, "nearest_neighbours": [{"element": "O", "count": 5, "mean_charge": -1.28, "in_the_perfect_crystal": -1.07}]}}}, "second_code": {"method": "Our DFT code repeated the stable states in r²SCAN as single points on VASP's structures and spins, with its own PAW files and its own energies of the elements. It then searched each for a lower electronic state, with the spin free and the atoms held. The structures, the band edges, any change in a larger supercell and any hydrogen-like estimate are taken from the first calculation, so those aren't checked.", "search_by_charge": {"+1": "It found no state more than 0.05 eV lower.", "−2": "It found no state more than 0.05 eV lower."}}}, "HSE06": {"method": {"name": "HSE06 supercell at one k-point, with the atoms relaxed from where r²SCAN left them after a search in PBEsol, and corrected for its size, with r²SCAN's changes of energy in a larger supercell of 160 atoms", "program": "Our DFT code, after the semilocal runs in VASP 6.6.1, with our own scripts for the search, the relaxations and the size correction", "known_error": "As it's run here, against 18 measured levels of s and p elements on a site (13 in Si or Ge), this method was 0.08 eV off on average, or 9% of the gap (36% at worst), and mostly too high, where guessing mid-gap is 32% off. That passed our mark. The tests of the method as it's run here weren't blind: the calculation, and our rules for which values count, were refined after results on those cases had been seen, though nothing was fitted to them."}, "values": {"host_band_gap_eV": 3.17, "stable_charges": null, "transition_levels": [{"charges": "+2/-2", "above_valence_band_eV": null, "below_conduction_band_eV": null}]}}, "DD-RSH-CAM": {"method": {"name": "DD-RSH-CAM supercell at one k-point, with the atoms relaxed from where r²SCAN left them after a search in PBEsol, and corrected for its size, with r²SCAN's changes of energy in a larger supercell of 160 atoms", "program": "Our DFT code, after the semilocal runs in VASP 6.6.1, with our own scripts for the search, the relaxations and the size correction", "known_error": "As it's run here, against 16 measured levels of s and p elements on a site (13 in Si or Ge), this method was 0.10 eV off on average, or 10% of the gap (42% at worst), and mostly too high, where guessing mid-gap is 31% off. That passed our mark. It gave no value for 2 more. The tests of the method as it's run here weren't blind: the calculation, and our rules for which values count, were refined after results on those cases had been seen, though nothing was fitted to them."}, "values": {"host_band_gap_eV": 3.86, "stable_charges": null, "transition_levels": [{"charges": "+2/-2", "above_valence_band_eV": null, "below_conduction_band_eV": null}]}}}, "agreement": "No functional gave this defect settled charges or levels, so there are none to compare.", "explaining_quantities": {"about": "These are for the first supercell, and the charges that came out stable, except those whose energy is only an estimate. Each functional relaxes from the last one's structure, and stops once it's predicted to gain under 8 meV more (16 in r²SCAN, after its first step), so distances may be a few hundredths of an Å off its own minimum, or still the last one's. One k-point can split bonds that should be equal, by as much as 6% for a soft centre in a narrow gap, and so a splitting of that size doesn't show a real distortion. A guest's move off its site may be false too. Orbitals are Kohn–Sham ones at the supercell's one k-point, which misses the band edges, and count from that functional's own valence-band top with no correction for the cell's charge, so they aren't transition levels. The nearest atoms needn't all be bonded.", "host_band_edges_on_r²SCAN's_structure_with_the_mean_potentials_aligned": {"r²SCAN": {"valence_band_top_eV": 0.0, "conduction_band_bottom_eV": 2.1}, "HSE06": {"valence_band_top_eV": -0.67, "conduction_band_bottom_eV": 2.43}}, "host_static_permittivity_in_r²SCAN_principal_values": [10.3, 37.6, 60.6], "r²SCAN": {"moments_and_shares": "within VASP's atomic spheres", "nearest_atoms_of_the_replaced_atom_Å": {"O": [1.76, 1.81, 1.82, 1.99, 2.02, 2.18]}, "by_charge": {"+1": {"is_settled": false, "nearest_atoms_Å": {"O": [1.65, 1.66, 1.75, 1.82, 1.83, 1.93]}, "guest_off_its_site_Å": 0.59, "largest_move_of_a_host_atom_Å": 1.19, "the_cell's_moment_μB": 1, "moment_on_the_guest_μB": -0.01, "highest_filled_orbital": {"eV": 0.08, "percent_on_the_guest": 0}, "lowest_empty_orbital": {"eV": 1.11, "percent_on_the_guest": 0}}, "-2": {"is_settled": false, "nearest_atoms_Å": {"O": [1.7, 1.74, 1.74, 1.82, 1.84, 2.17]}, "guest_off_its_site_Å": 0.03, "largest_move_of_a_host_atom_Å": 0.27, "the_cell's_moment_μB": 0, "highest_filled_orbital": {"eV": 0.25, "percent_on_the_guest": 0}, "lowest_empty_orbital": {"eV": 2.27, "percent_on_the_guest": 0}}}}, "HSE06": {"moments_and_shares": "Hirshfeld's and Voronoi's, in our DFT code", "nearest_atoms_of_the_replaced_atom_Å": {"O": [1.74, 1.8, 1.81, 1.98, 2.01, 2.18]}, "by_charge": {"+2": {"is_settled": false, "nearest_atoms_Å": {"O": [1.6, 1.61, 1.61, 1.71, 2.46, 2.5]}, "guest_off_its_site_Å": 0.84, "largest_move_of_a_host_atom_Å": 1.95, "the_cell's_moment_μB": 0, "highest_filled_orbital": {"eV": 0.56, "percent_on_the_guest": 1}, "lowest_empty_orbital": {"eV": 3.65, "percent_on_the_guest": 0}}, "-2": {"is_settled": false, "nearest_atoms_Å": {"O": [1.68, 1.74, 1.75, 1.83, 1.84, 2.2]}, "guest_off_its_site_Å": 0.03, "largest_move_of_a_host_atom_Å": 0.27, "the_cell's_moment_μB": 0, "highest_filled_orbital": {"eV": 0.25, "percent_on_the_guest": 0}, "lowest_empty_orbital": {"eV": 3.32, "percent_on_the_guest": 0}}}}, "DD-RSH-CAM": {"moments_and_shares": "Hirshfeld's and Voronoi's, in our DFT code", "nearest_atoms_of_the_replaced_atom_Å": {"O": [1.73, 1.79, 1.8, 1.97, 1.99]}, "by_charge": {"+2": {"is_settled": false, "nearest_atoms_Å": {"O": [1.59, 1.6, 1.6, 1.68, 2.41]}, "guest_off_its_site_Å": 0.8, "largest_move_of_a_host_atom_Å": 2.04, "the_cell's_moment_μB": 0, "highest_filled_orbital": {"eV": 0.45, "percent_on_the_guest": 1}, "lowest_empty_orbital": {"eV": 4.39, "percent_on_the_guest": 0}}, "-2": {"is_settled": false, "nearest_atoms_Å": {"O": [1.62, 1.71, 1.73, 1.84, 1.84]}, "guest_off_its_site_Å": 0.13, "largest_move_of_a_host_atom_Å": 0.3, "the_cell's_moment_μB": 0, "highest_filled_orbital": {"eV": 0.22, "percent_on_the_guest": 0}, "lowest_empty_orbital": {"eV": 4.05, "percent_on_the_guest": 0}}}}}, "structure": {"host": {"relaxed_in": "r²SCAN", "relaxed_by": "our DFT code", "cell": {"a": 5.285, "b": 5.195, "c": 7.74, "beta": 91.36}, "sites": [["W", "4e", 0.2458, 0.2352, 0.2141], ["O", "4e", 0.0393, 0.5369, 0.2825], ["O", "4e", 0.2482, 0.1853, 0.494], ["O", "4e", 0.469, 0.5314, 0.7175]], "starting_structure": "a calculated one from the Materials Project"}, "defect_in_r²SCAN": {"supercell_vectors_Å": [[0.0, -10.39, 0.0], [10.571, 0.0, 0.012], [5.093, -5.195, 7.743]], "the_16_nearest_atoms_from_the_guest_by_charge_Å": {"+1, not settled": [["O", 1.03, -1.15, -0.58], ["O", -0.05, -0.14, 1.66], ["O", -1.43, -0.98, -0.24], ["O", -0.63, 1.04, -1.36], ["O", 1.32, 1.26, 0.07], ["O", -1.17, 1.52, -0.19], ["W", 2.36, -2.33, -0.04], ["W", -0.21, 0.32, 3.41], ["O", 2.42, -1.99, 1.68], ["W", -2.63, -2.41, 0.01], ["W", 2.54, 2.64, 0.02], ["O", 3.69, -0.92, -0.56], ["O", -1.29, -3.65, -0.01], ["O", 0.95, 1.69, 3.4], ["O", -1.74, 1.29, 3.29], ["O", -2.85, -2.19, 1.74]], "-2, not settled": [["O", 0.02, 0.25, -1.68], ["O", -1.35, -1.09, 0.14], ["O", 1.16, -1.29, 0.14], ["O", 1.33, 1.19, 0.39], ["O", -1.15, 1.38, 0.39], ["O", -0.04, -0.13, 2.16], ["W", 2.53, -2.5, 0.55], ["W", -2.54, -2.48, 0.55], ["W", 0.06, 0.2, -3.62], ["W", 2.56, 2.52, 0.54], ["W", -2.56, 2.53, 0.54], ["O", -1.02, -1.49, -3.42], ["W", -0.12, 0.13, 3.89], ["O", 1.63, -1.06, -3.4], ["O", -2.69, 2.38, -1.6], ["O", -1.17, -3.73, 0.57]]}}}, "notes": {"on all the methods": ["Charges from +2 to −2 were calculated, in a supercell of 64 atoms whose images lie 10.4 Å apart. There, at one mean-value k-point, away from Γ, VASP relaxed 101 defect structures with PBEsol, and then, with r²SCAN, the best at each charge that the defect held. A relaxation stops, often at its first step in the second functional, once it is predicted to gain under 4 meV more in the first or 8 meV in the second (16 after its first step), and that gain is counted. One that runs out of steps may have up to 50 meV left. The size correction (after Kumagai and Oba) uses a static permittivity of 10 to 61 by axis. Of the structures in PBEsol, 40 began from random distortions, at charges of +2, +1, 0 and −2, and one of these came to no usable end. Where PBEsol left other forms near the best there, the lowest few were relaxed in r²SCAN too. Last, three in PBEsol began from the best structure of a nearby charge. That stage found no clearly lower state that is counted.", "Only the nearest neighbours are listed, so longer bonds may be left out.", "Every value leaves out spin–orbit coupling, which in r²SCAN narrows the host's gap by 0.05 eV (2%).", "The host was relaxed with its symmetry kept. On a coarser k-mesh that both codes took, VASP's gap with the supercell's PAW files differs from our DFT code's in HSE06 by −0.182 eV (−5.9%), and in DD-RSH-CAM by −0.275 eV (−7.0%). The conduction-band bottom is set by our DFT code's gap, so depths below it from VASP's cells would change by as much against VASP's own.", "DD-RSH-CAM's share of exact exchange comes from the electronic permittivity in r²SCAN, and wasn't made self-consistent. Fitted to the screening in the random-phase approximation on r²SCAN's bands, its inverse range is 1.33 Å⁻¹.", "The search can still miss a lower structure. In 91 settled defects of a random sample, twelve further random starting structures at each charge that they held lowered the least energy at some Fermi level by over 0.1 eV in 11, in r²SCAN's first supercell. The median of those falls was 0.4 eV (17% of the gap), and the largest 1.9 eV. Counting unstable charges too, 27 of 424 states fell by over 0.1 eV. This record's values include no such further random structures.", "To scale any error here, 0.1 eV is 3.2% of this crystal's gap in HSE06. The tests and other runs of ours that the methods' notes cite mostly used earlier builds of the programs."], "on r²SCAN": ["Aligned by the mean electrostatic potential, HSE06's valence-band top lies 0.67 eV below r²SCAN's, and its conduction-band bottom 0.33 eV above r²SCAN's, whose gap is 2.10 eV with the supercell's settings. Unless it is said below, a deep level stays put while those edges move, so its depth changes by that edge's shift.", "With r²SCAN, VASP also relaxed the states that are stable or nearly so in a larger supercell, of 160 atoms whose images lie 13.9 Å apart, and corrected them likewise. That changed their energies by −0.08 eV at +1, +0.01 eV at 0, −0.07 eV at −1, −0.02 eV at −1 with the hole trapped and −0.14 eV at −2. The results include those changes, while the structures and the relaxation that follows a capture are the first cell's. Any other charge takes the change of the nearest one that was repeated without a trapped carrier. Counting from the valence-band top, the first cell alone gave (+1/−2) at 1.36 eV. Not all of that is settled. A still larger cell might move the formation energy by up to as much again, either way.", "At a charge of −2, it has 5 O at 1.70 to 1.84 Å, where W had 5 O at 1.75 to 2.00 Å. At a charge of +1, with one unpaired electron and 84% of the atoms' spin on two O, it has 6 O at 1.65 to 1.93 Å, where W had 5 O at 1.75 to 2.00 Å, and lies 0.6 Å off the site, and one O atom has moved 1.2 Å off its site, and two O have formed a bond of 1.37 Å.", "The following capture's numbers are only for information, and aren't settled, since the energy of one of its two charges isn't. At a charge of 0 the defect can capture a hole from the valence-band top, which frees 1.66 eV. The atoms then move, by 2.5 amu^½ Å in mass-weighted distance, and give 0.84 eV to phonons, so the emission peaks at 0.83 eV. Of that relaxation, 0.24 eV is the correction for the cell's size, mostly for the ions' polarisation beyond it. The motion and its forces are only those within the cell. By the forces that set off that motion, the phonons' mean energy is 54 meV, and so the Huang–Rhys factor is 16. That makes the band 0.50 eV wide at half its height in the cold, and 0.57 eV at 300 K. The two states' parabolas cross 0.21 eV up, which is the classical barrier to capture without light. Any error in HSE06's gap passes into these energies. This capture is at the level (+1/0), 1.66 eV above the valence-band top and 1.44 eV below the conduction-band bottom. That isn't among the levels above, since the state at a charge of 0 misses being stable by 0.32 eV where it comes nearest. In that state, it has 6 O at 1.69 to 1.89 Å, where W had 5 O at 1.75 to 2.00 Å, and lies 0.5 Å off the site, and one O atom has moved 1.0 Å off its site, and two O have formed a bond of 1.53 Å.", "These further numbers aren't settled. A state at a charge of +2 isn't counted, since this method can't put a further, loosely held hole on the same footing as the trapped first one. If it is counted, then by r²SCAN's own states, at +2, +1, 0, −1 and −2, without the trapped one, (+2/+1) lies 0.38 eV above the valence-band top.", "The closed shell at a charge of 0 came out unstable beside a stable open one, from whose structure it may not have been started. So a lower form or spin of it may have been missed, and its energy and levels aren't settled. That charge may be the lowest in mid-gap, so the energy there isn't settled.", "These numbers aren't settled, and are only for information. The charges that came out stable are +1 and −2. With the Fermi level at the valence-band top, the formation energy came out at 4.58 eV at a charge of 0. Counted from the valence-band top, the runs put the level (+1/−2) at 1.34 eV. In mid-gap the formation energy came out at 3.84 eV.", "With the Fermi level at the valence-band top, the formation energy is 5.92 eV at a charge of −1. By these runs that charge is never stable.", "O₂ is taken as no richer than at 1000 K and 1 bar, and all else is at 0 K.", "In such a compound of W, HSE06's gap may be too wide as well as too narrow, and the levels' depths err with it. The edges' error also passes into the formation energies of charged states, and of those with a shallow or localised carrier.", "The chemical potentials rest on energies at 0 K in r²SCAN, by our DFT code, of the elements, the host and any competing phases, each relaxed within its symmetry and searched for lower magnetic states in small cells. Those phases were picked from lists of known and predicted crystals by earlier calculations and learned potentials' estimates, so one may have been missed. Unmeasured cells that seem to be only the host with a little of the guest weren't counted.", "Between the charges +1 and −2 this Si's Bader charge changes by only 0.02 e, so the carriers that make that difference probably lie mostly on the host's atoms."], "on HSE06": ["Our DFT code then relaxed the perfect cell and six of the defect's structures in HSE06, on the same lattice. The perfect cell's atoms moved by up to 0.07 Å, which gained 0.30 eV, and the defect's structures were given the same moves beforehand. The valence-band top and the gap of 3.17 eV are HSE06's by our DFT code for the crystal's own cell, whose atoms were relaxed likewise, but on a k-mesh and with its symmetry kept. That widened the gap by 0.06 eV.", "The study in r²SCAN has these doubts. The closed shell at a charge of 0 came out unstable beside a stable open one, from whose structure it may not have been started. So a lower form or spin of it may have been missed, and its energy and levels aren't settled. That charge may be the lowest in mid-gap, so the energy there isn't settled. The hybrid started only from its structures, so a level beside a charge of 0 isn't settled here either.", "At each structure's end our DFT code searched for a lower electronic state, with the net spin free. The atoms were held in that search, so it can miss a state that is lower only once they have moved. For the states that count it found none more than 0.03 eV lower.", "With r²SCAN, VASP also relaxed the states that are stable or nearly so in a larger supercell, of 160 atoms whose images lie 13.9 Å apart, and corrected them likewise. That changed their energies by −0.08 eV at +1, +0.01 eV at 0, −0.07 eV at −1 and −0.14 eV at −2. HSE06 wasn't run in that cell, and its energies at those charges are given the same changes. Any other charge takes the change of the nearest one that was repeated without a trapped carrier. Where its own hole is spread and not trapped, that state takes the change of the one without it.", "As the Fermi level rises through the gap, the defect's charge seems to go from +2 to −2. (+2/−2) isn't settled, and came out 1.50 eV above the valence-band top and 1.67 eV below the conduction-band bottom. It takes more than one electron at once (negative U), and there the charge +1 lies 0.07 eV higher, 0 lies 0.34 eV higher and −1 lies 0.53 eV higher.", "Counting from the valence-band top, the study from r²SCAN's energies, in HSE06's gap of 3.10 eV on r²SCAN's structure, has (+1/−2) at 1.34 eV. Not all of that study's levels are settled.", "At a charge of −2, it has 5 O at 1.68 to 1.84 Å, where W had 5 O at 1.74 to 1.99 Å. At a charge of +2, it has 4 O at 1.60 to 1.71 Å, where W had 5 O at 1.74 to 1.99 Å (of which 2 O are now 2.46 to 2.50 Å away), and lies 0.8 Å off the site, and one O atom has moved 1.9 Å off its site, and two O have formed a bond of 1.41 Å.", "At a charge of 0 it can rearrange, but the best such structure that was found misses being stable by 0.34 eV where it comes nearest: it has 6 O at 1.69 to 1.92 Å, where W had 5 O at 1.74 to 1.99 Å, and lies 0.5 Å off the site, and one O atom has moved 1.1 Å off its site, and two O have formed a bond of 1.48 Å.", "The defect's own relaxation in HSE06 gained 2.02 eV at +2, 0.09 eV at +1, 0.08 eV at 0, 0.09 eV at −1 and 0.04 eV at −2.", "The following capture's numbers are only for information, and aren't settled, since one of its two states isn't counted as stable. At a charge of +2 the defect can capture an electron from the conduction-band bottom, which frees 1.60 eV. Its luminescence isn't settled, since with the atoms held the charge of +1 didn't stay on the defect, so these numbers are only for information. The atoms then move, by 9.9 amu^½ Å in mass-weighted distance, and give 1.99 eV to phonons, which is more than that, so it gives off no light. Of that relaxation, 0.07 eV is the correction for the cell's size, mostly for the ions' polarisation beyond it. The motion and its forces are only those within the cell. Any error in HSE06's gap passes into these energies. So this capture's relaxation may include a step from one well to another, which one pair of parabolas doesn't describe, and no phonon energy, Huang–Rhys factor, barrier or width is given. This capture is at the level (+2/+1), 1.56 eV above the valence-band top and 1.60 eV below the conduction-band bottom. That isn't among the levels above, since the state at a charge of +1 misses being stable by 0.07 eV where it comes nearest. In that state, with one unpaired electron and 92% of the atoms' spin on two O, it has 6 O at 1.64 to 1.94 Å, where W had 5 O at 1.74 to 1.99 Å, and lies 0.6 Å off the site, and one O atom has moved 1.2 Å off its site, and two O have formed a bond of 1.32 Å.", "In such a compound of W, HSE06's gap may be too wide as well as too narrow, and the levels' depths err with it.", "At a charge of +2, some of the holes are in a bond between the host's own O atoms. In HSE06 the lowest such bond that we found in the perfect crystal, calculated likewise, has its own level (+2/0) 0.67 eV above the valence-band top. The perfect crystal wasn't tried with several such bonds, which may attract each other, so a level at which a second one forms may still be the host's.", "This Si has no valence electron left to give once the defect's charge is −2, so at +2 the further holes are on the host's atoms."], "on DD-RSH-CAM": ["Our DFT code then relaxed the perfect cell and six of the defect's structures in DD-RSH-CAM, on the same lattice. The perfect cell's atoms moved by up to 0.16 Å, which gained 1.24 eV, and the defect's structures were given the same moves beforehand. The valence-band top and the gap of 3.86 eV are DD-RSH-CAM's by our DFT code for the crystal's own cell, whose atoms were relaxed likewise, but on a k-mesh and with its symmetry kept. That narrowed the gap by 0.04 eV. DD-RSH-CAM's share of exact exchange falls from 100% at short range to 19% at long range, which is the inverse of the crystal's electronic permittivity, and is half way between at 0.4 Å. Where a band edge is made of d levels whose shell isn't full, DD-RSH-CAM's gap can be far too wide: by 1 to 3 eV in the monoxides from MnO to NiO (Liu et al., 2020, J. Phys.: Condens. Matter 32, 015502). In our tests it is 0.7 eV too wide in TiO₂, whose shell is empty, and in LiCoO₂, whose cobalt has no moment, it is 6.5 eV where HSE06 gives 4.2.", "The study in r²SCAN has these doubts. The closed shell at a charge of 0 came out unstable beside a stable open one, from whose structure it may not have been started. So a lower form or spin of it may have been missed, and its energy and levels aren't settled. That charge may be the lowest in mid-gap, so the energy there isn't settled. The hybrid started only from its structures, so a level beside a charge of 0 isn't settled here either.", "At each structure's end our DFT code searched for a lower electronic state, with the net spin free. The atoms were held in that search, so it can miss a state that is lower only once they have moved. For the states that count it found none more than 0.03 eV lower.", "With r²SCAN, VASP also relaxed the states that are stable or nearly so in a larger supercell, of 160 atoms whose images lie 13.9 Å apart, and corrected them likewise. That changed their energies by −0.08 eV at +1, +0.01 eV at 0, −0.07 eV at −1 and −0.14 eV at −2. DD-RSH-CAM wasn't run in that cell, and its energies at those charges are given the same changes. Any other charge takes the change of the nearest one that was repeated without a trapped carrier. Where its own hole is spread and not trapped, that state takes the change of the one without it.", "As the Fermi level rises through the gap, the defect's charge seems to go from +2 to −2. (+2/−2) isn't settled, and came out 2.19 eV above the valence-band top and 1.67 eV below the conduction-band bottom. It takes more than one electron at once (negative U), and there the charge +1 lies 0.07 eV higher, 0 lies 0.31 eV higher and −1 lies 0.27 eV higher.", "Counting from the valence-band top, the study from r²SCAN's energies, in HSE06's gap of 3.1 eV, has (+1/−2) at 1.34 eV. That puts (+1/−2) 1.76 eV below HSE06's conduction-band bottom. Not all of that study's levels are settled.", "At a charge of −2, it has 5 O at 1.62 to 1.84 Å, where W had 5 O at 1.72 to 1.98 Å. At a charge of +2, it has 4 O at 1.59 to 1.68 Å, where W had 5 O at 1.72 to 1.98 Å (of which 2 O are now 2.41 to 2.48 Å away), and lies 0.8 Å off the site, and one O atom has moved 2.0 Å off its site, and two O have formed a bond of 1.38 Å.", "At a charge of 0 it can rearrange, but the best such structure that was found misses being stable by 0.31 eV where it comes nearest: it has 6 O at 1.68 to 1.93 Å, where W had 5 O at 1.72 to 1.98 Å, and lies 0.5 Å off the site, and one O atom has moved 1.1 Å off its site, and two O have formed a bond of 1.46 Å.", "The defect's own relaxation in DD-RSH-CAM gained 3.08 eV at +2, 0.25 eV at +1, 0.24 eV at 0, 0.31 eV at −1 and 0.16 eV at −2.", "The following capture's numbers are only for information, and aren't settled, since one of its two states isn't counted as stable. At a charge of −1 the defect can capture an electron from the conduction-band bottom, which frees 1.94 eV. The atoms then move, by 6.4 amu^½ Å in mass-weighted distance, and give 1.77 eV to phonons, so the emission peaks at 0.16 eV. Of that relaxation, 0.46 eV is the correction for the cell's size, mostly for the ions' polarisation beyond it. The motion and its forces are only those within the cell. By the forces that set off that motion, the phonons' mean energy is 65 meV, and so the Huang–Rhys factor is 27. That makes the band 0.80 eV wide at half its height in the cold, and 0.87 eV at 300 K. The two states' parabolas cross 0.00 eV up, which is the classical barrier to capture without light. Any error in DD-RSH-CAM's gap passes into these energies. This capture is at the level (−1/−2), 1.92 eV above the valence-band top and 1.94 eV below the conduction-band bottom. That isn't among the levels above, since the state at a charge of −1 misses being stable by 0.27 eV where it comes nearest. In that state, with one unpaired electron and 79% of the atoms' spin on one O, it has 5 O at 1.63 to 1.83 Å, where W had 5 O at 1.72 to 1.98 Å.", "At a charge of +2, some of the holes are in a bond between the host's own O atoms. In DD-RSH-CAM the lowest such bond that we found in the perfect crystal, calculated likewise, has its own level (+2/0) 1.24 eV above the valence-band top. The perfect crystal wasn't tried with several such bonds, which may attract each other, so a level at which a second one forms may still be the host's.", "This Si has no valence electron left to give once the defect's charge is −2, so at +2 the further holes are on the host's atoms."]}, "run_times": ["HSE06 single point, with a search for lower states, in our DFT code, 2 runs (64 atoms): 390 to 830 s each on 8 vCPUs (AMD EPYC).", "HSE06 relaxation, with a search for lower states, in our DFT code, 8 runs (64 atoms): 168 to 3,028 s each on 8 vCPUs (AMD EPYC, Intel Xeon).", "HSE06 band edges of the host in our DFT code (16 atoms): 20 s on 16 vCPUs (AMD EPYC).", "HSE06 relaxation of the host's own cell in our DFT code (16 atoms): 77 s on 8 vCPUs (AMD EPYC).", "HSE06 band edges of the host in our DFT code (16 atoms): 58 s on 8 vCPUs (Intel Xeon).", "DD-RSH-CAM single point, with a search for lower states, in our DFT code, 2 runs (64 atoms): 235 to 540 s each on 8 vCPUs (AMD EPYC).", "DD-RSH-CAM relaxation, with a search for lower states, in our DFT code, 8 runs (64 atoms): 377 to 6,700 s each on 8 vCPUs (AMD EPYC, Intel Xeon).", "DD-RSH-CAM band edges of the host in our DFT code (16 atoms): 30 s on 16 vCPUs (AMD EPYC).", "DD-RSH-CAM relaxation of the host's own cell in our DFT code (16 atoms): 395 s on 8 vCPUs (Intel Xeon).", "DD-RSH-CAM band edges of the host in our DFT code (16 atoms): 154 s on 8 vCPUs (Intel Xeon).", "HSE06 single point of a reference in our DFT code, 2 runs (1 to 2 atoms): 11 to 19 s each on 8 vCPUs (AMD EPYC).", "r²SCAN single point, with a search for lower states, in our DFT code, 3 runs (64 atoms): 47 to 76 s each on 8 vCPUs (AMD EPYC, Intel Xeon).", "r²SCAN single point of a reference in our DFT code, 2 runs (1 to 2 atoms): 3 to 4 s each on 8 vCPUs (AMD EPYC)."]}